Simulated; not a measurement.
{"formula": "Cs2PuF6", "space_group": "P-3m1", "property": "electric field gradients and quadrupole couplings", "method": {"name": "r²SCAN+U (U = 1 eV on Pu)", "program": "dft", "known_error": "In our tests on 74 crystals, none a known magnet or with a U, 83 quadrupole couplings lay typically 10% from the measured ones, but small ones can be far off, and in four salts with nearly degenerate d orbitals Fe's Mössbauer splittings were mostly 1.6 to 3 times too large."}, "notes": ["The gradients are for atoms at rest. Vzz is the tensor's principal value of largest size. A coupling is the size of eQVzz/h, for the isotope's tabulated quadrupole moment Q (Stone, IAEA, INDC(NDS)-0833, 2021).", "Spin–orbit coupling is left out, which can move the gradients at and beside Pu. In our tests it moved some heavy elements' by next to nothing, and Bi's in Bi₂Se₃ by over half.", "The remaining notes are on the crystal's structure and ground state.", "With spin–orbit coupling a gap in r²SCAN+U is usually too narrow, so it needn't be nearer the real one than the gap without.", "r²SCAN+U can choose the wrong magnetic order, or give one to a crystal that really has none."], "caution": "Some of these results are doubtful; see the notes after them.", "values": {"sites": {"Cs": {"Vzz_1e21_V_per_m2": -4.43, "asymmetry": 0.04, "Vzz_axis": "at 37° to its shortest bond (to F)", "isotope": "133Cs", "quadrupole_coupling_size_MHz": 0.367, "highest_NQR_line_MHz": 0.079}, "Pu": {"Vzz_1e21_V_per_m2": null}, "F": {"Vzz_1e21_V_per_m2": 3.61, "asymmetry": 0.14}}}, "structure": {"cell": {"a": 6.622, "c": 4.917}, "sites": [["Cs", "2d", "1/3", "2/3", 0.2955], ["Pu", "1a", 0, 0, 0], ["F", "6i", 0.1602, 0.8398, 0.7685]], "relaxed_in": "r²SCAN+U (U = 1 eV on Pu)", "starting_structure": "a calculated one, made by putting other elements into a structure from the Materials Project or the Crystallography Open Database and relaxing it with the learned potential PET-OMat"}, "ground_state": {"method": "r²SCAN+U", "program": "dft", "energy_above_hull_meV_per_atom": 0, "magnetic_order": "ferromagnetic", "kind_of_order_is_decided_in_this_method": false}, "notes_on_the_results": {"notes": ["In 10²¹ V/m², Vzz comes out as −45.3 (asymmetry 0.85) at Pu. That isn't given as a value, since the f shell may be partly filled, and this calculation can't be relied on for which of its orbitals are filled.", "The gradients are those of the magnetic state, whose order, uneven filling of the orbitals or slight distortion can give a site a gradient or an asymmetry that the structure's symmetry forbids. Where it makes a site's atoms differ, the largest is given. Vzz runs from +3.12 to +3.61 at F. An NQR line leaves out the hyperfine field of that order, which would split it.", "Where the asymmetry is near 1, Vzz's sign and axis say little.", "The remaining notes are on the crystal's structure and ground state.", "The ground state's moments on plutonium are the spins alone, without the orbital moments that spin–orbit coupling brings. The real moments on plutonium, and their order, may be quite different, or they may vanish.", "The magnetic order is undecided, since the lowest states are too close to rank with confidence.", "An order of the f orbitals strains the crystal by up to 0.5% and shifts atoms by up to 0.04 Å, which is averaged out in the structure that is given.", "The electrons with a U may settle in several states, and this is the lowest that a search found in this cell."]}, "run_times": {"this_property": ["r²SCAN+U single point with electric field gradients (9 atoms, 192 k-points, spin-polarised): 42 s on 16 vCPUs (Intel Xeon)."]}}